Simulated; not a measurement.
{"formula": "KMgF3", "space_group": "Pm-3m", "property": "the electronic and static permittivities, Born charges and optical vibrations at Γ", "method": {"name": "the dielectric response, starting from the crystal as relaxed in r²SCAN+D4", "program": "our DFT code", "run_in": "r²SCAN+D4", "as_run": ["Our DFT code calculated the response to a field by perturbation theory in r²SCAN, and the vibrations at Γ from displacements in r²SCAN+D4, for the relaxed crystal."], "by_quantity": ["birefringence: r²SCAN, of the electrons alone, at long wavelengths; in size", "electronic permittivity: r²SCAN", "refractive index: r²SCAN, of the electrons alone, at long wavelengths"], "in_general": "Perturbation theory gives the electronic permittivity and, except in most magnets, the Born charges. Where it can't take the ground state's functional, another stands in. Harmonic vibrations give the ions' part. Against measurements, r²SCAN's electronic permittivity was typically 5% off (HSE06's 2%), at worst 31% high or 66% low, and the top frequency 3%. Across 120 crystals, r²SCAN's static permittivity was typically 4% off below 20, and 21% above. Our DFT code gives the electrons' response and force constants. A repeat uses VASP. Our own scripts take slopes where runs give only forces or Berry phases, impose symmetry and sum rules, find the modes, and apply Gonze and Lee's formulas."}, "notes": ["Our DFT code calculated the response to a field by perturbation theory in r²SCAN, and the vibrations at Γ from displacements in r²SCAN+D4, for the relaxed crystal."], "structure": {"cell": {"a": 3.973}, "sites": [["K", "1a", 0, 0, 0], ["Mg", "1b", 0.5, 0.5, 0.5], ["F", "3c", 0, 0.5, 0.5]], "relaxed_in": "r²SCAN+D4", "starting_structure": "a measured one from the Crystallography Open Database"}, "values": {"electronic_permittivity": "2.03 (in r²SCAN)", "static_permittivity": 6.1, "refractive_index": "1.424 (in r²SCAN)", "birefringence": "0 (in r²SCAN)", "lowest_optical_vibration_at_Γ_in_cm⁻¹": 161, "highest_vibration_at_Γ_without_the_longitudinal_shift_in_cm⁻¹": 481, "highest_vibration_at_Γ_with_the_longitudinal_shift_in_cm⁻¹": 572}, "notes_on_the_results": {"notes": ["Electronic permittivity ε∞, with the ions held: 2.03. Well below the gap and above the vibrations, the mean gives a refractive index of 1.424.", "Born charges in e, as means over directions: K +1.18, Mg +2.00, F −1.06.", "Static permittivity, with the ions free and the cell held: 6.09. Of the 4.06 that the ions add to the mean, 2.23 comes from the vibration at 161 cm⁻¹ (kinetic energy 67% K and 27% F), 1.25 from that at 294 cm⁻¹ (56% F and 43% Mg) and 0.57 from that at 481 cm⁻¹ (69% F and 31% Mg). The polar vibrations' mean frequency, weighted by what each adds and taken over inverse squares, is 198 cm⁻¹.", "Optical vibrations at Γ, without the longitudinal shift, in cm⁻¹: 161* (×3), 196 (×3), 294* (×3), 481* (×3). Those marked * are infrared-active. The lowest one's kinetic energy is 67% K and 27% F, and the highest one's 69% F and 31% Mg. With the field that a long polar wave brings, the highest frequency in any direction is 572 cm⁻¹, and that vibration's kinetic energy is 52% F and 47% Mg."]}, "run_times": {"this_calculation": ["Our DFT code, r²SCAN+D4 finite-difference Γ-point phonons with their ground state (5 atoms, 128 k-points): 15 s on 4 vCPUs (AMD EPYC).", "Our DFT code, r²SCAN DFPT permittivity and Born charges with their ground state (5 atoms, 128 k-points): 5 s on 4 vCPUs (AMD EPYC).", "Together these used 80 vCPU-seconds."]}}